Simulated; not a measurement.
{"formula": "ZnCoO(PO4)", "space_group": "P-1", "property": "orbital make-up of the electronic states", "method": {"name": "r²SCAN+U (U = 2.3 eV on Co), with Löwdin's projections of the states", "program": "our DFT code", "known_error": "In our tests on eleven compounds of Cr to Ni, VASP's U, which acts on other orbitals than our DFT code's, gave the d states 1 to 9 points more of the valence edge, in one made the lowest empty state another band's, and moved the d states' centre up by up to 0.4 eV and the anion's p down by up to 0.6 in the five where those were compared, while another choice of orbitals often changes a share by 10 to 60% of itself."}, "notes": ["Our DFT code projects the states on free atoms' orbitals, made orthogonal by Löwdin's method, and our own script averages over energy, so counts and shares are approximate.", "A shell's centre is the mean energy of the middle 80% of its filled states, over all its element's atoms, and its marks are the means around their 10% and 90% points. Its count includes its share of the bonds, so a formally empty shell has one too.", "What a shell has below the lowest energy that is counted, as in the 2s bands of N, O and F, is left out, so its count can be short.", "In our tests against measurement (in arXiv:1505.05245 and arXiv:2007.11150), r²SCAN put the d states of Zn and Cd 1.6 to 3.2 eV too high.", "Energies are from the valence-band top, and states are counted down to −12 eV, or −17 for Zn 3d. A shell may have gaps between its marks, so its centre is a mean and needn't be a level. Weight in a distant band can pull a mark far out, and the centre too.", "The U lowers the filled states of the shell that it acts on and raises the empty ones, so these figures depend on its size.", "The shares of the highest filled and the lowest empty state are means over any states that are degenerate with them. Those within 0.3 eV can differ, since a flatter band nearby can outweigh that state.", "The rest of the states lies in shells that aren't named, such as most elements' outer s, or in no orbital, as between the atoms. Most metals' empty p shells aren't projected on, so their neighbours' counts and shares take in part of that weight.", "The remaining notes are on the crystal's structure and ground state.", "In our tests on oxides, the gap in r²SCAN with a U missed measured ones by 0.5 eV on average, and was about as often too wide as too narrow.", "r²SCAN+U can choose the wrong magnetic order, or give one to a crystal that really has none."], "caution": "The crystal's structure or ground state is in some doubt; see the notes after the results.", "values": {"filled_shells": {"Zn 3d": {"electrons_per_atom": 9.9, "centre_eV": -4.61, "lower_mark_eV": -5.8, "upper_mark_eV": -2.7}, "Co 3d": {"electrons_per_atom": 6.9, "centre_eV": -3.78, "lower_mark_eV": -6.8, "upper_mark_eV": -0.8}, "P 3p": {"electrons_per_atom": 1.0, "centre_eV": -5.73, "lower_mark_eV": -7.1, "upper_mark_eV": -2.8}, "O 2p": {"electrons_per_atom": 5.1, "centre_eV": -3.44, "lower_mark_eV": -7.0, "upper_mark_eV": -0.8}}, "shares_within_0.3_eV_of_the_valence_band_top_percent": {"O 2p": 66, "Co 3d": 26, "Zn 3d": 4, "the rest": 4}, "shares_within_0.3_eV_of_the_conduction_band_bottom_percent": {"Co 3d": 60, "O 2p": 35, "the rest": 4}, "shares_of_the_highest_filled_state_percent": {"O 2p": 67, "Co 3d": 27, "Zn 3d": 3, "the rest": 3}, "shares_of_the_lowest_empty_state_percent": {"Co 3d": 48, "O 2p": 44, "P 3p": 1, "the rest": 7}}, "structure": {"cell": {"a": 5.28, "b": 5.418, "c": 6.813, "alpha": 106.87, "beta": 106.44, "gamma": 98.28}, "sites": [["Zn", "2i", 0.2584, 0.634, 0.2439], ["Co", "1a", 0, 0, 0], ["Co", "1b", 0, 0, 0.5], ["P", "2i", 0.3263, 0.6091, 0.7414], ["O", "2i", 0.0948, 0.9313, 0.2538], ["O", "2i", 0.1402, 0.6565, 0.8814], ["O", "2i", 0.2479, 0.7267, 0.5614], ["O", "2i", 0.312, 0.3057, 0.6467], ["O", "2i", 0.3697, 0.2874, 0.1165]], "relaxed_in": "r²SCAN+U (U = 2.3 eV on Co)", "starting_structure": "a calculated one from the Alexandria database"}, "ground_state": {"method": "r²SCAN+U", "program": "our DFT code", "energy_above_hull_meV_per_atom": 66, "magnetic_order": "antiferromagnetic", "kind_of_order_is_decided_in_this_method": false}, "notes_on_the_results": {"notes": ["The remaining notes are on the crystal's structure and ground state.", "The electrons with a U may settle in several states, and this is the lowest that a search found in this cell."]}, "run_times": {"this_property": ["Our DFT code, r²SCAN+U single point with density of states (32 atoms, 48 k-points, 567-point k-mesh for the density of states, spin-polarised): 2.5 min on 16 vCPUs (AMD EPYC)."]}}